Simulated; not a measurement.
{"formula": "BaSnF6", "space_group": "R-3", "property": "surface energy and band edges", "of": {"face": "(1 4 -5 0)", "termination": "F (out of BaSnF2), with half a plane of F at 0.14 Å, half a plane of F at 1.27 Å, BaSnF (out of BaSnF2) at 1.41 Å and 2 F at 1.54 Å beneath it as cut"}, "method": {"name": "r²SCAN on a slab, with HSE06 for the band edges that are marked so", "program": "dft", "known_error": "In our tests on ten faces, ionisation energies were on average 0.4 eV off in HSE06 and 0.8 in r²SCAN, and up to 1.1 and 1.7 too low (MgO), and seven faces' affinities 0.3 and 0.4 eV off on average, and up to 0.9 and 1.2; the surface energy is untested."}, "notes": ["The band edges are the crystal's own, and leave out the face's states in the gap.", "The cut isn't flat, but goes round some atoms.", "The cut breaks 14.4 Ba–F (2.80 Å) bonds per nm², for the two new faces together.", "The slab is bare and stoichiometric. A learned potential (PET-OMat) chose its cut and starting positions, from which r²SCAN relaxed it, with its middle held. A reconstruction may have been missed.", "The values leave out spin–orbit coupling.", "The remaining notes are on the crystal's structure and ground state.", "The gap of a halide in r²SCAN is typically 25 to 35% too narrow, by our tests."], "caution": "Some of these results are doubtful; see the notes after them.", "values": {"surface_energy_J_per_m2": 0.34, "ionisation_energy_eV": 10.01, "electron_affinity_eV": 3.63, "ionisation_energy_hse06_eV": 11.17, "electron_affinity_hse06_eV": 3.32, "gap_at_face_eV": 5.77, "filled_surface_states_above_valence_top_eV": 0.61, "tensile_surface_stress_averaged_over_directions_N_per_m": 0.6, "outer_atoms_move_out_from_slab_middle_A": {"F": -0.04}}, "structure": {"cell": {"a": 7.407, "c": 7.383}, "sites": [["Ba", "3a", 0, 0, 0], ["Sn", "3b", 0, 0, 0.5], ["F", "18f", 0.0669, 0.2346, 0.6657]], "relaxed_in": "r²SCAN", "starting_structure": "a calculated one from the Materials Project", "slab": {"atoms": 96, "thickness_A": 16.8, "surface_cell": {"a": 7.38, "b": 11.58, "gamma": 77.7}}}, "ground_state": {"method": "r²SCAN", "program": "dft", "energy_above_hull_meV_per_atom": 0, "magnetic_order": "none"}, "notes_on_the_results": {"notes": ["The gap is wider than any in our tests, so the band edges may be off by more than in those."]}, "run_times": {"this_property": ["The learned potential PET-OMat, first guess at the structure, which DFT may not use (8 atoms): 15 s on 4 vCPUs (AMD EPYC).", "The learned potential PET-OMat, screening and relaxations of candidate slabs, 3 runs (at most 128 atoms): from 79 s (1 face) to 7.6 min (14 faces) on 16 vCPUs, summing to 11 min.", "r²SCAN relaxation in a fixed cell, 6 runs (cell with vacuum): from 17 s (24 atoms, 12 k-points, 6 steps) to 99 s (96 atoms, 6 k-points, 6 steps) on 16 vCPUs (AMD EPYC), summing to 4.0 min.", "r²SCAN single point, 7 runs (cell with vacuum): from 12 s (24 atoms, 20 k-points) to 49 s (96 atoms, 6 k-points) on 16 vCPUs (AMD EPYC), summing to 3.0 min.", "r²SCAN single point, 5 runs: from 10 s (8 atoms, 108 k-points) to 35 s (32 atoms, 6 k-points, cell with vacuum) on 4 vCPUs (AMD EPYC), summing to 90 s.", "r²SCAN single point with band energies, 3 runs (cell with vacuum): from 41 s (40 atoms, 20 k-points, bands at 29 k-points) to 98 s (96 atoms, 6 k-points, bands at 17 k-points) on 16 vCPUs (AMD EPYC), summing to 3.3 min.", "r²SCAN single point with band energies, 2 runs (8 atoms, bands at 1 k-point): 6 s (81 k-points) and 8 s (54 k-points) on 4 vCPUs (AMD EPYC).", "HSE06 single point (8 atoms, 54 k-points): 12 s on 16 vCPUs (Intel Xeon).", "HSE06 single point, 2 runs (6 k-points, cell with vacuum): 2.6 min (24 atoms) and 7.4 min (32 atoms) on 16 vCPUs.", "HSE06 single point (64 atoms, 4 k-points, cell with vacuum): 28 min on 32 vCPUs (AMD EPYC).", "Together these used 24 vCPU-hours.", "These runs were for 3 cuts of its faces together."]}}